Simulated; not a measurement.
{"formula": "FeNiRh2", "space_group": "I-4m2", "property": "plasma frequency and Fermi velocity", "method": {"name": "r²SCAN", "program": "The DFT code and BoltzTraP2 26.3.1", "known_error": "In our tests on 28 metals, its plasma frequencies missed the measured ones by 13% in the median and were mostly too high, most of all in the magnets Fe and FeSn, at 1.7 and 2.6 times the measured."}, "notes": ["BoltzTraP2 interpolated the bands from 851 irreducible k-points. The sums over the Fermi surface are at 300 K, without spin–orbit coupling. The plasma frequency is Drude's, unscreened. All electrons are taken to have one mean free path λ, which isn't calculated. Correlations that make electrons heavier are left out.", "These are the figures of the magnetic order that is given, and can change much with that order.", "The remaining notes are on the crystal's structure and ground state.", "r²SCAN puts the magnetic metals Cr, Fe and Co too low in energy beside many of their compounds, so one that has been made can seem unstable, most of all where that element is among its competing phases.", "r²SCAN can give a metal moments that are too large, or that the real one lacks, and can choose the wrong order."], "caution": "The crystal's structure or ground state is in some doubt; see the notes after the results.", "values": {"plasma_frequency_eV": 4.44, "rms_fermi_velocity_1e5_m_per_s": 2.97, "resistivity_times_mean_free_path_1e-16_ohm_m2": 9.32, "lowest_plasma_frequency_eV": 4.27, "highest_plasma_frequency_eV": 4.52, "resistivity_times_mean_free_path_along_best_axis_1e-16_ohm_m2": 8.83, "resistivity_times_mean_free_path_along_worst_axis_1e-16_ohm_m2": 9.59, "spin_polarisation_of_current_percent": 8}, "structure": {"cell": {"a": 3.697, "c": 7.481}, "sites": [["Fe", "2a", 0, 0, 0], ["Ni", "2c", 0, 0.5, 0.25], ["Rh", "2b", 0, 0, 0.5], ["Rh", "2d", 0, 0.5, 0.75]], "relaxed_in": "r²SCAN", "starting_structure": "a calculated one from the Alexandria database"}, "ground_state": {"method": "r²SCAN", "program": "dft", "energy_above_hull_meV_per_atom": 58, "magnetic_order": "ferromagnetic"}, "notes_on_the_results": {"notes": ["The plasma frequency is 4.52 eV in the ab plane and 4.27 along c, with a root mean square of 4.44.", "The resistivity times λ is 9.59 × 10⁻¹⁶ Ω m² in the ab plane and 8.83 along c, with a harmonic mean of 9.32.", "The mean plasma frequency is 3.25 eV for the majority spin and 3.02 eV for the minority spin, which add in squares. In these sums the two spins have 0.63 and 0.46 states per eV and atom, with root-mean-square velocities of 2.87 and 3.10 × 10⁵ m/s. With one relaxation time, the current's spin polarisation is 8%, in favour of the majority spin.", "The remaining notes are on the crystal's structure and ground state.", "The ground state leaves out spin–orbit coupling, which is strong on Rh, and can change or remove the moments, and with them the order and any gap."]}, "run_times": {"this_property": ["r²SCAN single point with band energies (4 atoms, 3,888 k-points, bands at 153 k-points, spin-polarised): 76 s on 4 vCPUs (Intel Xeon).", "r²SCAN single point with band energies, 5 runs (4 atoms, 3,888 k-points, spin-polarised): from 14 s (bands at 426 k-points) to 34 s (bands at 320 k-points) on 16 vCPUs, summing to 2.2 min.", "BoltzTraP2, band interpolation and Boltzmann transport, 3 runs (4 atoms): from 13 s (11 bands, 153 irreducible k-points) to 25 s (12 bands, 851 irreducible k-points) on 4 vCPUs, summing to 54 s.", "Together these used 44 vCPU-minutes."]}}